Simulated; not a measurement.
{"property": "adsorption energy", "adsorbate": "H2O2", "adsorbate_name": "hydrogen peroxide", "adsorbate_formula": "H2O2", "surface": "bare monoclinic HfO₂(-111)", "series": ["Adsorption of oxidants on bare monoclinic HfO₂(-111), changing the oxidant", "Adsorption of H2O2 on bare oxides, changing the oxide", "Adsorption of H2O2 on monoclinic HfO₂(-111), changing how the surface is ended"], "definition": "The energy of the slab with one adsorbate, less those of the relaxed clean slab and the free adsorbate, so that a negative one means binding. It has no zero-point, thermal or spin–orbit term.", "method": "Plane-wave PAW DFT, with a dipole correction and Gaussian smearing of 0.01 eV, extrapolated to none. r²SCAN+rVV10 relaxed the slabs at a cutoff of 570 eV with the Γ point. rev-vdW-DF2, RPBE-D3, HSE06-D3 and ωB97M-V are self-consistent single points on those structures, at 510 eV (570 for ωB97M-V). D3 is the dftd3 library's, with zero damping for RPBE and Becke–Johnson damping for HSE06. The free adsorbate is in a box, at Γ. The DFT code's cutoffs are the middle of a smooth edge, and its single points have its search for lower electronic states. The slab's runs have no spin, and that with the adsorbate was tested for a magnetic state.", "slab": "The slab was cut from the bulk crystal, with 3 trilayers, of which the lowest is held. Its back is bare and relaxed. Its cell has 72 O and 36 Hf, and one adsorbate on one side, which is 0.76 per nm².", "search": "The learned potential PET-MAD with D3 proposed poses from 80 starts and 48 further moves, and a second search proposed other sites for a product. DFT took a few steps in 12 trials, and went on to relax 6. The search was for the whole molecule, and didn't look for its reactions, whose products may lie much lower. Starts were put in contact, so a barrier may lie between the gas and a structure here.", "known_errors": "Against 25 measured energies of small molecules on bare MgO, TiO₂ and ZnO, r²SCAN+rVV10 passed our check. It missed them by 0.12 eV on average (20% of their mean), always binding too strongly, and changes between like cases by 0.08 eV (23%). The other methods' errors in the energies were 9% in rev-vdW-DF2, 17% in RPBE-D3, 24% in HSE06-D3 and 19% in ωB97M-V. In 76 adsorptions of molecules on silicon and, less often, its oxide and nitride, mostly weak ones, the mean differences from our values corrected to CCSD(T) were 8% (0.05 eV) for r²SCAN+rVV10, 10% for rev-vdW-DF2, 12% for ωB97M-V, 15% for RPBE-D3 and 17% for HSE06-D3. In 70 random cases, two searches that were at least as thorough as this one differed by over 0.05 eV in five (by up to 1.2 eV, or about 50%), and in a sixth only one of them found a minimum with the molecule whole. So a lower structure is missed in a few per cent or more. In 25 cases, 1.3 to 2 times the area moved the energy by 0.02 eV on average (1%), and 0.19 at most. In 27 cases on nine crystalline faces, a slab half as thick again moved it by 0.01 eV on average (1%) and 0.08 at most, but on rutile TiO₂(110) the thickness moved it by up to 0.3 eV (12%).", "adsorption_energy_eV": {"r²SCAN+rVV10": -1.59, "rev-vdW-DF2": -1.39, "RPBE-D3": -1.16, "HSE06-D3": -1.46, "ωB97M-V": -1.46}, "agreement": "The 5 functionals agree on the sign. They span 0.43 eV, or 27% of r²SCAN+rVV10's value.", "lower_product_from_another_start": {"about": "So in r²SCAN+rVV10 the whole adsorbate is at best metastable. The barrier to this wasn't calculated and may be high, and other products may lie lower.", "binding": "It is split into HO2 (bonded to the surface's Hf) and H (bonded to the surface's O). Within the adsorbate 1 O–H bond opened.", "energy_from_the_same_zero_eV": {"r²SCAN+rVV10": -2.32, "rev-vdW-DF2": -1.99, "RPBE-D3": -1.59, "HSE06-D3": -2.05, "ωB97M-V": -2.29}}, "log10_of_the_desorption_rate_per_s": {"about": "Only an estimate, which takes the binding energy for the barrier. Its prefactor of 1e15 per second is assumed, and could be off by two or three powers of ten. Each 0.1 eV of error in the energy is about another, and r²SCAN+rVV10 mostly binds too strongly, so the true rate is probably higher, and may lie outside the range. A reaction may come first.", "150 °C": {"r²SCAN+rVV10": -4, "range_over_the_functionals": [-4, 1]}, "300 °C": {"r²SCAN+rVV10": 1, "range_over_the_functionals": [1, 5]}}, "in_r²SCAN+rVV10": {"geometry": {"about": "A bond here is a distance within 0.4 Å of the sum of two covalent radii, or 0.3 Å with H.", "binding": "1 of its O is bonded to 1 Hf of the surface. It donates 2 hydrogen bonds.", "bonds_to_the_surface": {"adsorbate O (which had bonds to 1 H and 1 O) to surface Hf (which had bonds to 6 O)": {"ang": [2.22], "bond_index_ICOBI": [0.43]}}, "hydrogen_bonds_ang": [{"adsorbate O–H···O": 1.36}, {"adsorbate O–H···O": 1.76}], "height_of_its_lowest_O_over_the_outermost_O_ang": 0.66, "its_most_changed_bonds_free_and_adsorbed_ang": {"O–H": [[0.965, 1.105], [0.966, 0.986]], "O–O": [[1.451, 1.454]]}, "angles_free_and_adsorbed_deg": {"at its bonded O": [[100.2], [104.5]]}, "largest_move_in_the_slab_but_for_H_ang": {"O": 0.32}, "shortest_distance_to_its_periodic_images_ang": 9.6}, "parts_of_the_energy_eV": {"straining_the_slab": 0.41, "straining_the_adsorbate": 0.39, "joining_the_two_in_those_shapes": -2.39}, "rVV10's_term_within_the_whole_eV": -0.22, "bader_charges_e": {"net_on_the_adsorbate's_atoms": -0.07, "at_its_closest_bonds_before_and_after": {"adsorbate O (which had bonds to 1 H and 1 O)": [-0.57, -0.71], "surface Hf (which had bonds to 6 O)": [2.69, 2.71]}}, "dipole_of_the_free_adsorbate_debye": 1.75, "shift_of_the_vacuum_level_on_adsorption_eV": 0.26, "vibrations": {"about": "Harmonic and unscaled. The slab is fixed. Modes against the surface are rough, and those under 100 cm⁻¹ aren't listed.", "free_per_cm": [3758, 3757, 1439, 1333, 942, 377], "adsorbed_per_cm": [3345, 1671, 1465, 1363, 1155, 918, 699, 444, 270, 241, 171], "change_of_zero_point_energy_on_adsorption_eV": 0.01}, "other_relaxed_structures": [{"binding": "1 of its O is bonded to 1 Hf of the surface. It donates 1 hydrogen bond.", "closest_bonds": ["adsorbate O (which had bonds to 1 H and 1 O) to surface Hf (which had bonds to 6 O), 2.27 Å"], "energy_from_the_same_zero_eV": -1.41}], "structure": {"about": "In Å, from the slab's nearest atom, with z along the outward normal.", "cell_ang": [[11.87, 0.0, 0.0], [-4.945, 11.033, 0.0], [0.0, 0.0, 26.0]], "adsorbate": ["O 1.19 2.05 0.65", "O 2.28 1.72 1.56", "H 0.68 1.09 0.47", "H 3.02 2.09 1.02"], "nearest_atoms_of_the_slab": ["O 0.00 0.00 0.00", "O 3.58 2.52 -0.59", "Hf 1.58 2.91 -1.35", "O -0.42 2.35 -1.26", "Hf -1.64 0.72 -0.96", "O 2.03 0.93 -1.95", "Hf 1.03 -0.99 -1.48", "Hf 4.08 0.45 -1.18", "O 2.87 -1.09 -0.48", "O 0.46 4.69 -1.07", "Hf 4.68 4.41 -0.93", "O -0.71 -0.18 -2.48", "O 6.20 3.56 -0.01", "O -2.75 2.60 -0.45"]}}, "orbital_levels_from_the_vacuum_eV": {"about": "A thin slab's edges differ from a thick crystal's, and may be those of either face. An empty level within 1.2 eV of the vacuum is left out.", "r²SCAN+rVV10": {"clean_slab_over_the_whole_zone": {"highest_filled": -6.84, "lowest_empty": -2.36}, "free_adsorbate": {"highest_filled": -6.84}, "clean_slab_on_the_mesh": {"highest_filled": -6.86, "lowest_empty": -2.3}, "with_the_adsorbate_on_the_mesh": {"highest_filled": -6.84, "lowest_empty": -2.57, "shares_of_those_on_the_adsorbate": [0.79, 0.0]}}, "HSE06": {"clean_slab_over_the_whole_zone": {"highest_filled": -7.52, "lowest_empty": -1.91}, "free_adsorbate": {"highest_filled": -7.98}, "with_the_adsorbate_on_the_mesh": {"highest_filled": -7.74, "lowest_empty": -2.14, "shares_of_those_on_the_adsorbate": [0.66, 0.01]}}}, "runs_below": "They are those on the slab with its adsorbate, and any that ran out of memory. The references' had like inputs, and are left out with their warnings. The first steps were stopped after six on purpose, which the DFT code can call a failure.", "run_times": ["search for poses with the learned potential PET-MAD-S 1.6.0 and D3 (112 atoms): 1,377 s on 16 vCPUs (AMD EPYC).", "r²SCAN+rVV10 first steps from several poses in the DFT code, 4 runs (112 atoms): 212 to 537 s each on 8 vCPUs (AMD EPYC).", "r²SCAN+rVV10 relaxation, 5 runs (112 atoms): 117 to 234 s each on 8 vCPUs (AMD EPYC).", "relaxations with a learned potential, and not DFT (112 atoms): 34 s on one shared H100.", "r²SCAN+rVV10 forces at displaced structures, for vibrations, in the DFT code (112 atoms): 987 s on 8 vCPUs (AMD EPYC).", "r²SCAN+rVV10 single point, 3 runs (112 atoms): 278 to 380 s each on 8 vCPUs (AMD EPYC).", "rev-vdW-DF2 and RPBE single points, 2 runs (112 atoms): 51 to 80 s each on 8 vCPUs (AMD EPYC).", "HSE06 single point, 2 runs (112 atoms): 16 to 17 s each on one H200.", "ωB97M-V single point, 2 runs (112 atoms): 32 to 33 s each on one H200."]}